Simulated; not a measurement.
{"formula": "TlIn3F10", "space_group": "Pmma", "property": "Seebeck coefficient against doping and temperature", "of": {"carriers": "electrons"}, "method": {"name": "Boltzmann equation at a constant relaxation time, on HSE06's bands with spin–orbit coupling, as our own script fitted them to its levels and r²SCAN's", "program": "The DFT code and BoltzTraP2 26.3.1", "known_error": "In our only tests with gaps over 1 eV in r²SCAN, on three oxides and TiCoSb, whose gaps reach 2.2 eV, it fell short of all 14 measured coefficients, typically by a third."}, "notes": ["BoltzTraP2 interpolated the bands from 161 k-points that symmetry leaves distinct, and misses further points near the edges by about 1 meV.", "Each mass is that of one parabolic band with as many electrons and the same conductivity or Seebeck coefficient.", "The values without an axis are for grains of all orientations side by side.", "While one sign of carrier conducts, the coefficient depends on how the relaxation time changes with energy, and not on its length. The second set of values has scattering in proportion to the density of states, which in doped crystals missed measurements by more, nearly always falling short, and sometimes had the wrong sign.", "The highest power factor is sought among the dopings of 10¹⁷ to 10²¹ per cm³ that give the coefficient the carriers' own sign, and leave the Fermi level within 0.5 eV of the gap.", "Doping only moves the Fermi level in the static crystal's bands, which is crude at 10²¹ per cm³. Phonon drag and polarons are left out, and whether the crystal can be so doped or so heated isn't calculated.", "The remaining notes are on the crystal's structure and ground state.", "Without spin–orbit coupling, the gap in r²SCAN of a halide of Tl or Pb is typically about 10% too narrow."], "structure": {"cell": {"a": 7.984, "b": 7.806, "c": 6.648}, "sites": [["Tl", "2e", 0.25, 0, 0.0098], ["In", "2b", 0, 0.5, 0], ["In", "4h", 0, 0.2302, 0.5], ["F", "2d", 0, 0.5, 0.5], ["F", "2f", 0.25, 0.5, 0.9034], ["F", "4i", 0.0425, 0, 0.3242], ["F", "4k", 0.25, 0.2181, 0.5869], ["F", "8l", 0.0608, 0.3017, 0.1948]], "relaxed_in": "r²SCAN", "starting_structure": "a calculated one from the Materials Cloud three-dimensional crystals database, as copied in the data set Massive Atomic Diversity"}, "values": {"net_doping_per_cm3": [1e+18, 1e+19, 1e+20, 1e+21], "seebeck_coefficient_microvolt_per_K": {"300 K": [-535, -339, -157, -34], "600 K": [-623, -425, -232, -65], "900 K": [-667, -469, -273, -89]}, "seebeck_coefficient_with_scattering_by_density_of_states_microvolt_per_K": {"300 K": [-482, -288, -117, -28], "600 K": [-582, -384, -198, -60], "900 K": [-638, -440, -248, -86]}, "seebeck_coefficient_by_axis_microvolt_per_K": {"a": {"300 K": [-535, -339, -158, -36], "600 K": [-624, -426, -233, -68], "900 K": [-670, -471, -275, -93]}, "b": {"300 K": [-519, -322, -138, -44], "600 K": [-604, -407, -215, -77], "900 K": [-658, -460, -266, -100]}, "c": {"300 K": [-545, -348, -167, -28], "600 K": [-630, -432, -237, -54], "900 K": [-667, -468, -270, -75]}}, "conductivity_over_relaxation_time_1e18_per_ohm_m_s": {"300 K": [0.024, 0.24, 2.4, 24], "600 K": [0.024, 0.24, 2.4, 23], "900 K": [0.024, 0.24, 2.4, 23]}, "conductivity_over_relaxation_time_by_axis_1e18_per_ohm_m_s": {"a": {"300 K": [0.042, 0.42, 4.2, 42], "600 K": [0.042, 0.42, 4.2, 42], "900 K": [0.042, 0.42, 4.2, 41]}, "b": {"300 K": [0.012, 0.12, 1.1, 8.0], "600 K": [0.0099, 0.098, 0.94, 8.3], "900 K": [0.0091, 0.091, 0.89, 8.5]}, "c": {"300 K": [0.019, 0.19, 2.0, 21], "600 K": [0.021, 0.21, 2.1, 20], "900 K": [0.021, 0.21, 2.1, 19]}}, "fermi_level_above_the_conduction_band_bottom_eV": {"300 K": [-0.1, -0.03, 0.05, 0.27], "600 K": [-0.25, -0.12, 0.01, 0.26], "900 K": [-0.41, -0.23, -0.04, 0.26]}, "conductivity_mass_in_electron_masses": {"300 K": [1.2, 1.2, 1.2, 1.2], "600 K": [1.2, 1.2, 1.2, 1.2], "900 K": [1.2, 1.2, 1.2, 1.2]}, "seebeck_mass_in_electron_masses": {"300 K": [1.4, 1.4, 1.4, 1.1], "600 K": [1.4, 1.4, 1.4, 1.1], "900 K": [1.3, 1.3, 1.3, 1.0]}, "highest_power_factor_over_relaxation_time_1e10_W_per_m_K2_s": {"300 K": 6.3, "600 K": 16, "900 K": 24}, "doping_at_that_power_factor_per_cm3": {"300 K": 2e+20, "600 K": 3e+20, "900 K": 4e+20}, "seebeck_coefficient_at_that_power_factor_microvolt_per_K": {"300 K": -122, "600 K": -151, "900 K": -162}, "gap_of_these_bands_eV": 5.0}, "ground_state": {"method": "r²SCAN", "program": "dft", "energy_above_hull_meV_per_atom": 0, "magnetic_order": "none"}, "notes_on_the_results": {"notes": ["The bands are r²SCAN's, corrected by a fit to HSE06's own levels at 50 k-points. Near the edges the fit misses a point that is left out of it by about 8 meV, on average.", "The bands have a gap of 5.00 eV, against a gap of 4.27 eV in r²SCAN with spin–orbit coupling.", "Within 0.3 eV of their bottom, the conduction bands have minima at Γ (one valley)."]}, "run_times": {"this_property": ["r²SCAN+SOC single point with band energies, 6 runs (28 atoms, 24 k-points): from 21 s (bands at 8 k-points) to 1.8 min (bands at 46 k-points) on 16 vCPUs, summing to 6.1 min.", "Gaussian-process model of a hybrid's correction to the bands, 4 runs: 1 to 3 s each on 4 vCPUs, summing to 7 s.", "HSE06+SOC single point with band energies, 7 runs (28 atoms, 3×3×3 k-mesh, bands at 6 k-points, light settings): 3.1 to 6.9 min each on 16 vCPUs, summing to 40 min.", "BoltzTraP2, band interpolation and Boltzmann transport (28 atoms, 4 bands, 161 irreducible k-points): 4 s on 4 vCPUs (AMD EPYC).", "BoltzTraP2, band interpolation and search for valleys (28 atoms, 4 bands, 161 irreducible k-points): 3 s on 4 vCPUs (AMD EPYC).", "Together these used 12 vCPU-hours."]}}